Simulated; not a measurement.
{"material": "Pb(001) on YF₃(001) (β-YF₃ structure)", "family": "metal films on oxides and halides", "design": {"metal": "Pb(001)", "substrate": "YF3(001)"}, "interface": "Pb(001) on YF₃(001) (β-YF₃ structure)", "metal_structure": "fcc", "model": "A clean film on a clean face, at 0 K. It is strained to a common cell with at least six of its atoms to a layer, and never to a smaller one or a multiple of that, even where the two lattices match, so it usually meets the face at many different sites. The work of adhesion is the work to part them, or twice the metal's surface energy if that is less. The contact angle follows from it by the Young–Dupré equation.", "method": "r²SCAN+rVV10 with PAW at 450 eV, in the DFT code. The learned potential PET-MAD searched for the face's reconstruction and the film's placing, and DFT relaxed the lowest that it found, with the ceramic's lower half held and the film's outer layers rigid. There is no dipole correction. Each material's crystal and surface energy, and an insulator's band edges, were calculated once beforehand, and aren't among this design's timed runs.", "check_against_measurements": {"summary": "The work of adhesion was compared with published wetting, mostly read at second hand (Harding 1970, Ogino 1973, Li 1992, Gladkikh 2015, and others). Nearly all is of liquid drops, whose works were divided by 0.78, the median ratio of the liquids' measured tensions to the calculated surface energies. On 46 pairs, changes were 0.73 J/m² off, against 0.84 for predicting none, but changes of substrate alone were no better than predicting none, and Fe, Co and Ni on silica came out about 1 J/m² too low. So the least change is supported only for a change of metal. A single contact angle, fitted to all pairs, does better, at 0.60. Pairs that reacted in the laboratory were left out, though some are allowed here, such as Ti on MgO. The angle was not scored, and the height and the barrier are unchecked. Three pairs that were found later, on Y₂O₃ and BaTiO₃, were missed by 0.4 to 0.6 J/m², and leave those figures nearly as they are. Only 16 of the listed crystals were compared, so the rest are unchecked, as are films of Sb, Bi and compounds.", "properties": {"work of adhesion": {"bar": "missed, with an error in a change of 0.73 J/m² where at most 0.45 was allowed, and 73% of signs right where 80% were needed", "least_change_taken_as_resolved": "0.8 J/m²"}}, "failed": {"a work of adhesion's change between two substrates": "an error in a change of 0.68 J/m², against a bar of 0.45 and 0.60 for predicting no change"}}, "known_limit": "The work to part is the strained film's, while the metal's surface energy is the unstrained one. The contact angle, the cap on the work of adhesion and any interface energy therefore mix the two, and may be biased where the strain changes the film's area by over 5%, as it does in this cell. The size of that bias wasn't calculated.", "warnings": ["To fit the cell, the film is strained by over 7% in one direction, far more than a thick film would hold. The work to part is that strained film's, while the metal's surface energy, which sets the contact angle and caps the work of adhesion, is the unstrained one."], "work_of_adhesion_J_per_m2": 0.37, "work_to_part_J_per_m2": 0.37, "work_to_part_before_sides_relax_J_per_m2": 0.43, "work_to_part_by_PET_MAD_J_per_m2": 0.23, "given_back_as_sides_relax_J_per_m2": {"film": 0.03, "ceramic": 0.04}, "contact_angle_degrees": 102, "metal_surface_energy_J_per_m2": 0.47, "ceramic_surface_energy_mean_of_both_faces_J_per_m2": 1.05, "first_layer_above_highest_ceramic_atom_angstrom": 2.44, "first_layer_to_nearest_ceramic_atom": {"Pb–F": {"least_angstrom": 2.8, "mean_angstrom": 3.25, "film_atoms": 10, "film_atoms_near_the_least": 4, "near_means_within_angstrom": 0.35}, "Pb–Y": {"least_angstrom": 3.39, "mean_angstrom": 3.88, "film_atoms": 10, "film_atoms_near_the_least": 5, "near_means_within_angstrom": 0.35}}, "in_the_top_angstrom_of_a_cell_of_the_bare_face": "3 F and 1 Y", "area_angstrom2": 130.6, "film_principal_strains": [0.0901, -0.0239], "angle_as_laid_between_film_shortest_in_plane_bond_and_face_shortest_repeat_degrees": 0.0, "k_mesh": [4, 2, 1], "electron_barrier_with_HSE06_edges_eV": 4.33, "ceramic_HSE06_gap_on_its_mesh_eV": 10.32, "barrier_range_over_the_middle_atoms_eV": 1.19, "barrier_definition": "The bulk's HSE06 conduction edge, lined up on the electrostatic potential at the slab's middle atoms, less the slab's r²SCAN+rVV10 Fermi level. The range is the span of those atoms' line-ups. That span is between single sites of a thin, relaxed slab, and isn't the mean's error. In 173 test designs the innermost atoms alone moved the mean by at most about 0.25 eV.", "bulk_HSE06_and_r2SCAN_edges_seconds_on_16_CPUs": 31, "crystals": ["YF₃ is indexed in Pnma, with a = 6.364 Å, b = 6.838 Å, c = 4.347 Å, as DFT relaxed it. It started from the Crystallography Open Database's entry 4124705, which PET-MAD relaxed first."], "structure_relaxed_by_PET_MAD": {"cell_angstrom": [[0.0, 6.838, 0.0], [-19.093, 0.0, 0.0], [0.0, 0.0, 29.085]], "elements": ["F", "F", "F", "F", "F", "F", "F", "F", "F", "Y", "Y", "Y", "Y", "Y", "Y", "F", "F", "F", "F", "F", "F", "F", "F", "F", "F", "F", "F", "F", "F", "F", "F", "F", "F", "Y", "Y", "Y", "Y", "Y", "Y", "F", "F", "F", "F", "F", "F", "F", "F", "F", "F", "F", "F", "F", "F", "F", "F", "F", "F", "Y", "Y", "Y", "Y", "Y", "Y", "F", "F", "F", "F", "F", "F", "F", "F", "F", "F", "F", "F", "F", "F", "F", "F", "F", "F", "Y", "Y", "Y", "Y", "Y", "Y", "F", "F", "F", "F", "F", "F", "F", "F", "F", "Pb", "Pb", "Pb", "Pb", "Pb", "Pb", "Pb", "Pb", "Pb", "Pb", "Pb", "Pb", "Pb", "Pb", "Pb", "Pb", "Pb", "Pb", "Pb", "Pb", "Pb", "Pb", "Pb", "Pb", "Pb", "Pb", "Pb", "Pb", "Pb", "Pb", "Pb", "Pb", "Pb", "Pb", "Pb", "Pb", "Pb", "Pb", "Pb", "Pb"], "positions_angstrom": [[-10.208, 3.184, 5.501], [-3.843, 3.184, 5.501], [-16.572, 3.184, 5.501], [-10.207, 0.232, 5.5], [-3.842, 0.232, 5.5], [-16.571, 0.232, 5.5], [-12.457, 5.128, 6.167], [-6.093, 5.128, 6.167], [-18.822, 5.128, 6.167], [-8.748, 1.709, 6.3], [-2.383, 1.709, 6.3], [-15.112, 1.709, 6.3], [-10.352, 5.128, 6.665], [-3.988, 5.128, 6.665], [-16.717, 5.128, 6.665], [-6.647, 1.709, 6.825], [-0.283, 1.709, 6.825], [-13.012, 1.709, 6.825], [-8.39, 3.858, 6.897], [-2.026, 3.858, 6.897], [-14.755, 3.858, 6.897], [-8.39, 6.398, 6.897], [-2.026, 6.398, 6.897], [-14.755, 6.398, 6.897], [-11.573, 3.779, 8.04], [-5.208, 3.779, 8.04], [-17.937, 3.779, 8.04], [-11.573, 6.478, 8.039], [-5.208, 6.478, 8.039], [-17.937, 6.478, 8.039], [-9.711, 1.71, 8.199], [-3.347, 1.71, 8.199], [-16.075, 1.71, 8.199], [-7.102, 5.129, 8.245], [-0.738, 5.129, 8.245], [-13.466, 5.129, 8.245], [-11.897, 1.71, 8.853], [-5.532, 1.71, 8.853], [-18.261, 1.71, 8.853], [-9.408, 5.129, 8.955], [-3.043, 5.129, 8.955], [-15.772, 5.129, 8.955], [-7.421, 2.987, 9.094], [-1.056, 2.987, 9.094], [-13.785, 2.987, 9.094], [-7.421, 0.432, 9.094], [-1.056, 0.432, 9.094], [-13.785, 0.432, 9.094], [-10.584, 2.988, 10.276], [-4.217, 2.992, 10.277], [-16.949, 2.994, 10.28], [-10.578, 0.43, 10.27], [-4.214, 0.427, 10.274], [-16.944, 0.426, 10.276], [-12.487, 5.126, 10.434], [-6.129, 5.124, 10.434], [-18.854, 5.127, 10.439], [-8.72, 1.71, 10.512], [-2.363, 1.711, 10.522], [-15.091, 1.713, 10.514], [-10.266, 5.13, 11.061], [-3.9, 5.128, 11.086], [-16.614, 5.13, 11.097], [-6.522, 1.71, 11.164], [-0.164, 1.711, 11.182], [-12.873, 1.71, 11.154], [-8.402, 3.817, 11.328], [-2.021, 3.807, 11.325], [-14.733, 3.806, 11.304], [-8.393, 6.442, 11.327], [-2.018, 6.455, 11.323], [-14.728, 6.461, 11.304], [-11.479, 3.876, 12.535], [-5.136, 3.865, 12.535], [-17.878, 3.865, 12.539], [-11.484, 6.39, 12.519], [-5.142, 6.392, 12.521], [-17.876, 6.397, 12.524], [-9.732, 1.704, 12.535], [-3.41, 1.71, 12.574], [-16.13, 1.711, 12.548], [-7.104, 5.124, 12.654], [-0.733, 5.132, 12.63], [-13.479, 5.135, 12.638], [-11.829, 1.712, 13.047], [-5.529, 1.707, 13.082], [-18.226, 1.709, 13.088], [-9.176, 5.145, 13.39], [-2.802, 5.138, 13.334], [-15.551, 5.142, 13.268], [-7.098, 3.163, 13.767], [-0.716, 3.16, 13.825], [-13.425, 3.147, 13.764], [-7.072, 0.237, 13.804], [-0.694, 0.249, 13.835], [-13.39, 0.272, 13.803], [-13.784, 2.02, 16.301], [-10.267, 1.981, 16.161], [-5.817, 2.073, 16.443], [-2.302, 2.05, 16.004], [-17.52, 1.999, 16.397], [-13.761, 5.43, 16.406], [-10.051, 5.383, 15.819], [-5.933, 5.516, 16.341], [-2.555, 5.457, 16.059], [-17.409, 5.419, 16.196], [-15.703, 3.706, 18.566], [-11.832, 3.698, 18.546], [-8.181, 3.703, 18.187], [-4.073, 3.752, 18.583], [-0.466, 3.749, 18.362], [-15.713, 0.271, 18.564], [-11.833, 0.267, 18.544], [-8.202, 0.311, 18.206], [-4.073, 0.334, 18.59], [-0.465, 0.296, 18.369], [-13.729, 2.021, 21.108], [-9.911, 2.021, 21.108], [-6.092, 2.021, 21.108], [-2.274, 2.021, 21.108], [-17.548, 2.021, 21.108], [-13.729, 5.44, 21.108], [-9.911, 5.44, 21.108], [-6.092, 5.44, 21.108], [-2.274, 5.44, 21.108], [-17.548, 5.44, 21.108], [-15.639, 3.73, 23.585], [-11.82, 3.73, 23.585], [-8.002, 3.73, 23.585], [-4.183, 3.73, 23.585], [-0.364, 3.73, 23.585], [-15.639, 0.311, 23.585], [-11.82, 0.311, 23.585], [-8.002, 0.311, 23.585], [-4.183, 0.311, 23.585], [-0.364, 0.311, 23.585]]}, "structure_relaxed_by_DFT": {"cell_angstrom": [[0.0, 6.838, 0.0], [-19.093, 0.0, 0.0], [0.0, 0.0, 29.085]], "elements": ["F", "F", "F", "F", "F", "F", "F", "F", "F", "Y", "Y", "Y", "Y", "Y", "Y", "F", "F", "F", "F", "F", "F", "F", "F", "F", "F", "F", "F", "F", "F", "F", "F", "F", "F", "Y", "Y", "Y", "Y", "Y", "Y", "F", "F", "F", "F", "F", "F", "F", "F", "F", "F", "F", "F", "F", "F", "F", "F", "F", "F", "Y", "Y", "Y", "Y", "Y", "Y", "F", "F", "F", "F", "F", "F", "F", "F", "F", "F", "F", "F", "F", "F", "F", "F", "F", "F", "Y", "Y", "Y", "Y", "Y", "Y", "F", "F", "F", "F", "F", "F", "F", "F", "F", "Pb", "Pb", "Pb", "Pb", "Pb", "Pb", "Pb", "Pb", "Pb", "Pb", "Pb", "Pb", "Pb", "Pb", "Pb", "Pb", "Pb", "Pb", "Pb", "Pb", "Pb", "Pb", "Pb", "Pb", "Pb", "Pb", "Pb", "Pb", "Pb", "Pb", "Pb", "Pb", "Pb", "Pb", "Pb", "Pb", "Pb", "Pb", "Pb", "Pb"], "positions_angstrom": [[-10.208, 3.184, 5.501], [-3.843, 3.184, 5.501], [-16.572, 3.184, 5.501], [-10.207, 0.232, 5.5], [-3.842, 0.232, 5.5], [-16.571, 0.232, 5.5], [-12.457, 5.128, 6.167], [-6.093, 5.128, 6.167], [-18.822, 5.128, 6.167], [-8.748, 1.709, 6.3], [-2.383, 1.709, 6.3], [-15.112, 1.709, 6.3], [-10.352, 5.128, 6.665], [-3.988, 5.128, 6.665], [-16.717, 5.128, 6.665], [-6.647, 1.709, 6.825], [-0.283, 1.709, 6.825], [-13.012, 1.709, 6.825], [-8.39, 3.858, 6.897], [-2.026, 3.858, 6.897], [-14.755, 3.858, 6.897], [-8.39, 6.398, 6.897], [-2.026, 6.398, 6.897], [-14.755, 6.398, 6.897], [-11.573, 3.779, 8.04], [-5.208, 3.779, 8.04], [-17.937, 3.779, 8.04], [-11.573, 6.478, 8.039], [-5.208, 6.478, 8.039], [-17.937, 6.478, 8.039], [-9.711, 1.71, 8.199], [-3.347, 1.71, 8.199], [-16.075, 1.71, 8.199], [-7.102, 5.129, 8.245], [-0.738, 5.129, 8.245], [-13.466, 5.129, 8.245], [-11.897, 1.71, 8.853], [-5.532, 1.71, 8.853], [-18.261, 1.71, 8.853], [-9.408, 5.129, 8.955], [-3.043, 5.129, 8.955], [-15.772, 5.129, 8.955], [-7.421, 2.987, 9.094], [-1.056, 2.987, 9.094], [-13.785, 2.987, 9.094], [-7.421, 0.432, 9.094], [-1.056, 0.432, 9.094], [-13.785, 0.432, 9.094], [-10.584, 2.993, 10.257], [-4.216, 2.994, 10.253], [-16.95, 2.994, 10.25], [-10.582, 0.43, 10.256], [-4.216, 0.426, 10.252], [-16.95, 0.429, 10.25], [-12.485, 5.135, 10.398], [-6.122, 5.129, 10.394], [-18.86, 5.13, 10.394], [-8.721, 1.712, 10.515], [-2.365, 1.71, 10.526], [-15.092, 1.714, 10.52], [-10.256, 5.133, 11.098], [-3.901, 5.13, 11.099], [-16.622, 5.13, 11.098], [-6.506, 1.712, 11.123], [-0.159, 1.712, 11.155], [-12.863, 1.713, 11.111], [-8.383, 3.816, 11.276], [-2.016, 3.806, 11.293], [-14.738, 3.812, 11.262], [-8.379, 6.45, 11.277], [-2.015, 6.454, 11.292], [-14.741, 6.456, 11.259], [-11.515, 3.878, 12.502], [-5.153, 3.865, 12.5], [-17.901, 3.859, 12.485], [-11.512, 6.397, 12.504], [-5.155, 6.397, 12.498], [-17.899, 6.4, 12.483], [-9.755, 1.712, 12.496], [-3.426, 1.709, 12.522], [-16.156, 1.711, 12.505], [-7.127, 5.13, 12.641], [-0.747, 5.129, 12.625], [-13.501, 5.145, 12.619], [-11.853, 1.719, 13.032], [-5.546, 1.712, 13.074], [-18.248, 1.709, 13.09], [-9.228, 5.138, 13.245], [-2.838, 5.133, 13.249], [-15.597, 5.138, 13.189], [-7.142, 3.156, 13.686], [-0.733, 3.17, 13.771], [-13.49, 3.133, 13.656], [-7.132, 0.267, 13.703], [-0.725, 0.25, 13.776], [-13.487, 0.328, 13.658], [-13.839, 1.996, 16.188], [-10.248, 1.952, 16.198], [-5.837, 2.01, 16.44], [-2.392, 2.025, 16.061], [-17.419, 1.991, 16.4], [-13.651, 5.388, 16.307], [-10.218, 5.389, 15.959], [-5.807, 5.435, 16.287], [-2.473, 5.458, 16.096], [-17.48, 5.432, 16.211], [-15.632, 3.719, 18.524], [-11.886, 3.672, 18.511], [-8.133, 3.701, 18.193], [-4.067, 3.714, 18.569], [-0.445, 3.713, 18.366], [-15.621, 0.239, 18.513], [-11.9, 0.261, 18.511], [-8.115, 0.257, 18.197], [-4.079, 0.297, 18.583], [-0.439, 0.304, 18.373], [-13.743, 2.014, 21.02], [-9.924, 2.014, 21.02], [-6.106, 2.014, 21.02], [-2.287, 2.014, 21.02], [-17.562, 2.014, 21.02], [-13.743, 5.434, 21.02], [-9.924, 5.434, 21.02], [-6.106, 5.434, 21.02], [-2.287, 5.434, 21.02], [-17.562, 5.434, 21.02], [-15.652, 3.724, 23.496], [-11.834, 3.724, 23.496], [-8.015, 3.724, 23.496], [-4.196, 3.724, 23.496], [-0.378, 3.724, 23.496], [-15.652, 0.305, 23.496], [-11.834, 0.305, 23.496], [-8.015, 0.305, 23.496], [-4.196, 0.305, 23.496], [-0.378, 0.305, 23.496]]}, "run_times": ["search of a film's placings with PET-MAD (136 atoms): 114 s on 16 vCPUs (AMD EPYC).", "r²SCAN+rVV10 relaxation of a slab, 5 runs (40 to 136 atoms): 23 to 433 s each on 16 vCPUs (AMD EPYC, Intel Xeon).", "r²SCAN+rVV10 levels of a slab (136 atoms): 119 s on 16 vCPUs (AMD EPYC)."]}